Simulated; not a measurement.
{"formula": "Tl3ErBi2S6", "space_group": "C2/m", "property": "effective masses", "method": {"name": "r²SCAN+rVV10 without spin–orbit coupling or phonons, as the bare bands' conductivity masses, averaged over each edge's carriers at 300 K", "program": "Our DFT code and BoltzTraP2 26.3.1", "known_error": "Without spin–orbit coupling, masses in compounds of Tl, Pb, Bi, Po or At can be far off, and in our tests on two lead chalcogenides were about four times the measured ones or more."}, "notes": ["A carrier's mass is the harmonic mean over directions.", "The distance to the next band is the least at one k-point, among the states within 0.1 eV of the edge.", "Spin–orbit coupling on its heavy atoms can change the masses markedly.", "Real 4f levels, which are left out, can lie within the gap, and then take the place of a band edge.", "Coordinates of k are in the reciprocal axes of the conventional cell.", "The remaining notes are on the crystal's structure and ground state.", "Er is calculated as trivalent, with its 4f electrons held in the core, so their moment and levels are left out. Its PAW file is pslibrary's, regenerated with an added f projector that was set by agreement with VASP.", "Without spin–orbit coupling, the gap in r²SCAN+rVV10 of a compound of Pb, Bi or Po can be far wider than the real one, as it is in PbTe and Bi₂Te₃.", "With spin–orbit coupling a gap in r²SCAN+rVV10 is usually too narrow, so it needn't be nearer the real one than the gap without.", "The ground state's values with spin–orbit coupling are our DFT code's without it, plus the changes that VASP finds in r²SCAN, since our DFT code can't add it with our PAW files that hold 4f electrons in the core."], "caution": "The crystal's structure or ground state is in some doubt; see the notes after the results.", "values": {"electron_mass_mₑ": 0.29, "electron_masses_by_direction_mₑ": {"at 10° from [10−1]": 0.23, "at 16° from [101]": 0.33, "along b": 0.34}, "electron_density_of_states_mass_mₑ": 0.49, "effective_density_of_conduction_states_at_300_K_per_cm3": 8.5e+18, "conduction_bottom_at": "zone-boundary point k = (0, 1, 0)", "distance_to_the_next_conduction_band_eV": 0.96, "hole_mass_mₑ": 0.8, "hole_masses_by_direction_mₑ": {"at 7° from the normal to the ab plane": 0.57, "at 7° from a": 0.98, "along b": 1.1}, "hole_density_of_states_mass_mₑ": 0.86, "effective_density_of_valence_states_at_300_K_per_cm3": 2e+19, "valence_top_at": "zone-boundary point k = (0, 0, 0.5)", "distance_to_the_next_valence_band_eV": 0.66}, "structure": {"cell": {"a": 7.018, "b": 12.157, "c": 7.746, "beta": 107.55}, "sites": [["Tl", "2a", 0, 0, 0], ["Tl", "4g", 0, 0.3322, 0], ["Er", "2d", 0, 0.5, 0.5], ["Bi", "4h", 0, 0.1665, 0.5], ["S", "4i", 0.2466, 0, 0.7074], ["S", "8j", 0.2296, 0.3386, 0.7059]], "relaxed_in": "r²SCAN+rVV10", "starting_structure": "a calculated one from the Alexandria database"}, "ground_state": {"method": "r²SCAN+rVV10", "program": "our DFT code", "energy_above_hull_meV_per_atom": 0, "magnetic_order_without_4f_moments": "none"}, "notes_on_the_results": {"notes": ["The remaining notes are on the crystal's structure and ground state.", "The ground state's band edges weren't searched for again with spin–orbit coupling, so its gap with that may be too wide."]}, "run_times": {"this_property": ["Our DFT code, r²SCAN+rVV10 single point with band energies, 6 runs (12 atoms, 30 k-points): from 7 s (bands at 138 k-points) to 22 s (bands at 263 k-points) on 16 vCPUs, summing to 87 s.", "BoltzTraP2, band interpolation and Boltzmann transport (12 atoms, 2 bands, 713 irreducible k-points): 47 s on 4 vCPUs (AMD EPYC).", "Together these used 26 vCPU-minutes."]}}